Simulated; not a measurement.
{"formula": "MnAl2O4", "space_group": "Fd-3m", "property": "Bader charges", "method": {"name": "r²SCAN+U (U = 1.7 eV on Mn), with Bader's analysis of the density", "program": "our DFT code", "known_error": "In our tests on over 100 crystals, our DFT code's and VASP's mean charges of an element differed by 0.01 e in the median, and by about 0.3 e at most, in perchlorates, where our DFT code's match a calculation with all the electrons."}, "notes": ["A Bader charge is not an oxidation state: in a salt it's usually smaller, and in an alloy it also counts how the atoms share the space.", "Our own script averages the atoms' charges, and gives any maximum of the density on a bond between two like atoms of a non-metal or metalloid to those atoms.", "The remaining notes are on the crystal's structure and ground state.", "In our tests on oxides of divalent Mn or Ni, the gap in r²SCAN with a U was mostly too narrow, by up to 1.8 eV.", "r²SCAN+U can choose the wrong magnetic order, or give one to a crystal that really has none."], "values": {"mean_charges_e": {"Mn": 1.48, "Al": 2.58, "O": -1.66}, "mean_basin_volumes_Å3": {"Mn": 11.3, "Al": 3.3, "O": 12.8}}, "structure": {"origin_choice": 2, "cell": {"a": 8.209}, "sites": [["Mn", "8a", 0.125, 0.125, 0.125], ["Al", "16d", 0.5, 0.5, 0.5], ["O", "32e", 0.2665, 0.2665, 0.2665]], "relaxed_in": "r²SCAN+U (U = 1.7 eV on Mn)", "starting_structure": "a calculated one from the Materials Project"}, "ground_state": {"method": "r²SCAN+U", "program": "our DFT code", "energy_above_hull_meV_per_atom": 0, "magnetic_order": "antiferromagnetic"}, "run_times": {"this_property": ["Our DFT code, r²SCAN+U single point with Bader charges (14 atoms, 7×7×7 k-mesh, spin-polarised): 27 s on 4 vCPUs (Intel Xeon)."]}}